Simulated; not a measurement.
{"material": "β-Al₀.₂₅Ga₁.₇₅O₃/β-Al₁.₂₅In₀.₅Ga₀.₂₅O₃ on β-Ga₂O₃(001)", "family": "junctions of β-Ga₂O₃'s alloys", "design": {"substrate": "beta-Ga2O3", "face": "001", "first": "beta-Al0.25Ga1.75O3", "second": "beta-Al1.25In0.5Ga0.25O3"}, "junction": "β-Al₀.₂₅Ga₁.₇₅O₃/β-Al₁.₂₅In₀.₅Ga₀.₂₅O₃ on β-Ga₂O₃(001)", "structure": "β-gallia", "substrate": "β-Ga₂O₃", "face": "(001)", "method": {"program": "dft", "version": "0.2.0 for most permittivities and relaxations of superlattices", "settings": "PAW at 520 eV. Each layer is relaxed in r²SCAN as a strained bulk crystal. Its band edges are those of a dielectric-dependent hybrid, which is PBE0 with its share of exact exchange set once to the inverse of the layer's electronic permittivity in r²SCAN. r²SCAN adds the shifts from a finer k-mesh and from spin–orbit coupling. The potentials at the atoms of an r²SCAN superlattice line up the two layers, whose middles are held while the interfaces relax, and the barriers are the mean of its two interfaces'."}, "check_against_measurements": {"summary": "The barrier for electrons was compared with 10 measured junctions of β-(Al,Ga)₂O₃ on β-Ga₂O₃ (Bhuiyan et al., 2020, 2021 and 2023; Wakabayashi et al., 2018), each a valence offset from photoemission plus measured gaps, with up to 52% Al, which was rounded to eighths. Its mean error was 0.07 eV in a value and 0.12 eV in a change between two junctions, but nine of the ten come from one laboratory and are uncertain by 0.15 to 0.2 eV, and four are on (100), which isn't offered here since its calculated value depends by up to 0.2 eV on where the alloy's cell is cut. The barrier for holes, on which the type of alignment rests, failed its check, and the face's effect, alloys with In or more Al, other substrates and the gaps are unchecked.", "properties": {"barrier for electrons": {"bar": "met", "least_change_taken_as_resolved": "0.2 eV"}}, "failed": {"barrier for holes": "an error in a change of 0.133 eV, against a bar of 0.06 and 0.125 for predicting no change"}}, "warnings": "An alloy is one small ordered cell, the interfaces are undoped, and the atoms don't vibrate. Whether a layer could be grown, or would relax its strain, separate or take another structure, is untested.", "definitions": "The barrier for electrons is the second layer's conduction edge less the first's, and that for holes is the first's valence edge less the second's. Of the four methods, the last is the result, and the only one that the check against measurements speaks of. The substrate only sets the lattice in the plane. Strain is positive under tension, against a lattice that in an alloy is interpolated linearly between calculated ones.", "barriers_from_the_first_layer_into_the_second_eV": {"r²SCAN": {"electrons": 0.275, "holes": -0.138}, "HSE06": {"electrons": 0.186, "holes": -0.115}, "dielectric-dependent hybrid": {"electrons": 0.282, "holes": 0.083}, "that hybrid with spin–orbit coupling": {"electrons": 0.282, "holes": 0.084}}, "calculated_alignment": "between straddling and staggered, as one barrier is under 0.1 eV", "layers": [{"material": "β-Al₀.₂₅Ga₁.₇₅O₃", "is_an_ordered_model_of_an_alloy": true, "strains_along_the_cell_vectors_in_the_plane_percent": [0.46, 0.53], "principal_strains_in_the_plane_percent": [0.46, 0.53], "strain_along_the_growth_percent": -0.31, "mean_bonds_A": {"Al–O": 1.949, "Ga–O": 1.999, "Ga–O in tetrahedra": 1.846}, "electronic_permittivity_r2scan": 3.67, "share_of_exact_exchange": 0.272, "orbitals_of_the_edges_r2scan": {"valence": {"O 2p": 0.985, "Ga 4p": 0.006, "Ga 3d": 0.006}, "conduction": {"O 2s": 0.313, "O 2p": 0.026, "Al 3s": 0.04, "Ga 4s": 0.609, "Ga 4p": 0.011}}, "gap_eV": {"r²SCAN": 3.146, "HSE06": 4.284, "dielectric-dependent hybrid": 5.231, "that hybrid with spin–orbit coupling": 5.231}, "structure_before_relaxing_A": {"symbols": ["O", "O", "O", "O", "O", "O", "O", "O", "O", "O", "O", "O", "Al", "Ga", "Ga", "Ga", "Ga", "Ga", "Ga", "Ga"], "cell": [[12.254, 0.0, 0.0], [0.0, 3.039, 0.0], [-1.379751, 0.0, 5.600458]], "positions": [[1.870137, 0.0, 0.61605], [7.997137, 1.5195, 0.61605], [5.723388, 0.0, 1.439318], [11.850388, 1.5195, 1.439318], [9.531107, 0.0, 2.4474], [3.404107, 1.5195, 2.4474], [1.343142, 0.0, 3.153058], [7.470142, 1.5195, 3.153058], [5.150861, 0.0, 4.16114], [-0.976139, 1.5195, 4.16114], [9.004112, 0.0, 4.984407], [2.877112, 1.5195, 4.984407], [7.654398, 0.0, 1.758544], [1.527398, 1.5195, 1.758544], [3.219851, 0.0, 3.841914], [9.346851, 1.5195, 3.841914], [10.868291, 0.0, 1.148094], [4.741291, 1.5195, 1.148094], [0.005958, 0.0, 4.452364], [6.132958, 1.5195, 4.452364]]}, "structure_after_relaxing_A": {"symbols": ["O", "O", "O", "O", "O", "O", "O", "O", "O", "O", "O", "O", "Al", "Ga", "Ga", "Ga", "Ga", "Ga", "Ga", "Ga"], "cell": [[12.254, 0.0, 0.0], [0.0, 3.039, 0.0], [-1.396486, 0.0, 5.599711]], "positions": [[1.843575, 0.0, 0.601526], [7.944416, 1.5195, 0.662049], [5.793474, 0.0, 1.457774], [11.838712, 1.5195, 1.433347], [9.459689, 0.0, 2.403429], [3.411451, 1.5195, 2.442727], [1.345476, 0.0, 3.159349], [7.452186, 1.5195, 3.119068], [5.154377, -0.0, 4.171498], [-1.017407, 1.5195, 4.142018], [8.970772, 0.0, 4.974599], [2.899218, 1.5195, 5.010889], [7.633197, -0.0, 1.765073], [1.512568, 1.5195, 1.756513], [3.24458, 0.0, 3.853358], [9.325012, 1.5195, 3.817096], [10.842099, -0.0, 1.146138], [4.790543, 1.5195, 1.178612], [-0.018542, 0.0, 4.432052], [6.149741, 1.5195, 4.47]]}}, {"material": "β-Al₁.₂₅In₀.₅Ga₀.₂₅O₃", "is_an_ordered_model_of_an_alloy": true, "strains_along_the_cell_vectors_in_the_plane_percent": [-0.69, -0.43], "principal_strains_in_the_plane_percent": [-0.69, -0.43], "strain_along_the_growth_percent": 0.92, "mean_bonds_A": {"In–O": 2.135, "Al–O": 1.969, "Al–O in tetrahedra": 1.781, "Ga–O in tetrahedra": 1.822}, "electronic_permittivity_r2scan": 3.32, "share_of_exact_exchange": 0.301, "orbitals_of_the_edges_r2scan": {"valence": {"O 2p": 0.969, "Al 3p": 0.018}, "conduction": {"O 2s": 0.272, "O 2p": 0.116, "In 5s": 0.272, "In 5p": 0.021, "Al 3s": 0.169, "Al 3p": 0.009, "Ga 4s": 0.139}}, "gap_eV": {"r²SCAN": 3.283, "HSE06": 4.355, "dielectric-dependent hybrid": 5.596, "that hybrid with spin–orbit coupling": 5.597}, "structure_before_relaxing_A": {"symbols": ["O", "O", "O", "O", "O", "O", "O", "O", "O", "O", "O", "O", "In", "Al", "In", "Al", "Al", "Al", "Al", "Ga"], "cell": [[12.254, 0.0, 0.0], [0.0, 3.039, 0.0], [-1.306911, 0.0, 5.666721]], "positions": [[1.87815, 0.0, 0.623339], [8.00515, 1.5195, 0.623339], [5.742108, 0.0, 1.456347], [11.869108, 1.5195, 1.456347], [9.562938, 0.0, 2.476357], [3.435938, 1.5195, 2.476357], [1.384151, 0.0, 3.190364], [7.511151, 1.5195, 3.190364], [5.204981, 0.0, 4.210374], [-0.922019, 1.5195, 4.210374], [9.068939, 0.0, 5.043382], [2.941939, 1.5195, 5.043382], [7.67727, 0.0, 1.77935], [1.55027, 1.5195, 1.77935], [3.269819, 0.0, 3.887371], [9.396819, 1.5195, 3.887371], [10.883223, 0.0, 1.161678], [4.756223, 1.5195, 1.161678], [0.063865, 0.0, 4.505043], [6.190865, 1.5195, 4.505043]]}, "structure_after_relaxing_A": {"symbols": ["O", "O", "O", "O", "O", "O", "O", "O", "O", "O", "O", "O", "In", "Al", "In", "Al", "Al", "Al", "Al", "Ga"], "cell": [[12.254, 0.0, 0.0], [0.0, 3.039, 0.0], [-1.25733, 0.0, 5.699802]], "positions": [[1.678451, -0.0, 0.550338], [8.138955, 1.5195, 0.585813], [5.563626, 0.0, 1.431339], [11.833098, 1.5195, 1.427798], [9.790646, -0.0, 2.593938], [3.294132, 1.5195, 2.249157], [1.210639, -0.0, 3.105833], [7.735974, 1.5195, 3.429571], [5.360716, 0.0, 4.21446], [-0.826198, 1.5195, 4.266295], [9.326272, -0.0, 5.14044], [2.916772, 1.5195, 5.178685], [7.698885, -0.0, 1.913306], [1.407946, 1.5195, 1.674383], [3.253232, 0.0, 3.8092], [9.605943, 1.5195, 4.008226], [10.952068, -0.0, 1.193914], [4.674655, 1.5195, 1.132131], [0.041026, -0.0, 4.501493], [6.309859, 1.5195, 4.591696]]}}], "superlattice": {"thicknesses_A": {"β-Al₀.₂₅Ga₁.₇₅O₃": 14.0, "β-Al₁.₂₅In₀.₅Ga₀.₂₅O₃": 14.2}, "atoms_held": [1, 4, 7, 10, 13, 16, 19, 21, 23, 25, 26, 28, 31, 34, 37, 39, 41, 44, 46, 48, 51, 53, 54, 56, 58, 60, 63, 66, 69, 72, 75, 78, 80, 82, 85, 88, 91, 93, 95, 98], "structure_before_relaxing_A": {"symbols": ["O", "O", "O", "O", "O", "O", "O", "O", "O", "O", "O", "O", "O", "O", "O", "O", "O", "O", "O", "O", "O", "O", "O", "O", "O", "O", "O", "O", "O", "O", "Al", "Al", "Al", "Ga", "Ga", "Ga", "Ga", "Ga", "Ga", "Ga", "Ga", "Ga", "Ga", "Ga", "Ga", "Ga", "Ga", "Ga", "Ga", "Ga", "O", "O", "O", "O", "O", "O", "O", "O", "O", "O", "O", "O", "O", "O", "O", "O", "O", "O", "O", "O", "O", "O", "O", "O", "O", "O", "O", "O", "O", "O", "In", "In", "Al", "Al", "In", "In", "In", "Al", "Al", "Al", "Al", "Al", "Al", "Al", "Al", "Al", "Al", "Ga", "Ga", "Ga"], "cell": [[12.254, 0.0, 0.0], [0.0, 3.039, 0.0], [5.61946, 0.0, 28.248782]], "positions": [[1.843575, 0.0, 0.601526], [12.701089, 0.0, 6.201237], [11.304603, 0.0, 11.800948], [7.944416, 1.5195, 0.662049], [6.54793, 1.5195, 6.26176], [5.151444, 1.5195, 11.861471], [5.793474, 0.0, 1.457774], [4.396988, 0.0, 7.057485], [3.000502, 0.0, 12.657196], [11.838712, 1.5195, 1.433347], [10.442226, 1.5195, 7.033058], [9.04574, 1.5195, 12.632769], [9.459689, 0.0, 2.403429], [8.063203, 0.0, 8.00314], [6.666717, 0.0, 13.602851], [3.411451, 1.5195, 2.442727], [2.014965, 1.5195, 8.042438], [12.872479, 1.5195, 13.642149], [1.345476, 0.0, 3.159349], [12.20299, 0.0, 8.75906], [7.452186, 1.5195, 3.119068], [6.0557, 1.5195, 8.718779], [5.154377, 0.0, 4.171498], [3.757891, 0.0, 9.771209], [11.236593, 1.5195, 4.142018], [9.840107, 1.5195, 9.741729], [8.970772, 0.0, 4.974599], [7.574286, 0.0, 10.57431], [2.899218, 1.5195, 5.010889], [13.756732, 1.5195, 10.6106], [7.633197, 0.0, 1.765073], [6.236711, 0.0, 7.364784], [4.840225, 0.0, 12.964495], [1.512568, 1.5195, 1.756513], [12.370082, 1.5195, 7.356224], [10.973596, 1.5195, 12.955935], [3.24458, 0.0, 3.853358], [14.102094, 0.0, 9.453069], [9.325012, 1.5195, 3.817096], [7.928526, 1.5195, 9.416807], [10.842099, 0.0, 1.146138], [9.445613, 0.0, 6.745849], [8.049127, 0.0, 12.34556], [4.790543, 1.5195, 1.178612], [3.394057, 1.5195, 6.778323], [14.251571, 1.5195, 12.378034], [12.235458, 0.0, 4.432052], [10.838972, 0.0, 10.031763], [6.149741, 1.5195, 4.47], [4.753255, 1.5195, 10.069711], [9.812571, 0.0, 17.399517], [8.555241, 0.0, 23.099319], [4.019075, 1.5195, 17.434992], [15.015745, 1.5195, 23.134794], [13.697746, 0.0, 18.280518], [12.440416, 0.0, 23.98032], [7.713218, 1.5195, 18.276977], [6.455888, 1.5195, 23.976779], [5.670766, 0.0, 19.443117], [16.667436, 0.0, 25.142919], [11.428252, 1.5195, 19.098336], [10.170922, 1.5195, 24.798138], [10.602089, 0.0, 14.25521], [9.344759, 0.0, 19.955012], [8.087429, 0.0, 25.654814], [4.873424, 1.5195, 14.578948], [15.870094, 1.5195, 20.27875], [14.612764, 1.5195, 25.978552], [14.752166, 0.0, 15.363837], [13.494836, 0.0, 21.063639], [12.237506, 0.0, 26.763441], [8.565252, 1.5195, 15.415672], [7.307922, 1.5195, 21.115474], [6.050592, 1.5195, 26.815276], [6.463722, 0.0, 16.289817], [5.206392, 0.0, 21.989619], [16.203062, 0.0, 27.689421], [12.308222, 1.5195, 16.328062], [11.050892, 1.5195, 22.027864], [9.793562, 1.5195, 27.727666], [15.833005, 0.0, 18.762485], [14.575675, 0.0, 24.462287], [9.542066, 1.5195, 18.523562], [8.284736, 1.5195, 24.223364], [12.644682, 0.0, 14.958577], [11.387352, 0.0, 20.658379], [10.130022, 0.0, 26.358181], [6.743393, 1.5195, 15.157603], [5.486063, 1.5195, 20.857405], [16.482733, 1.5195, 26.557207], [6.832188, 0.0, 18.043093], [5.574858, 0.0, 23.742895], [12.808775, 1.5195, 17.98131], [11.551445, 1.5195, 23.681112], [9.432476, 0.0, 15.65087], [8.175146, 0.0, 21.350672], [6.917816, 0.0, 27.050474], [3.447309, 1.5195, 15.741073], [14.443979, 1.5195, 21.440875], [13.186649, 1.5195, 27.140677]]}, "structure_after_relaxing_A": {"symbols": ["O", "O", "O", "O", "O", "O", "O", "O", "O", "O", "O", "O", "O", "O", "O", "O", "O", "O", "O", "O", "O", "O", "O", "O", "O", "O", "O", "O", "O", "O", "Al", "Al", "Al", "Ga", "Ga", "Ga", "Ga", "Ga", "Ga", "Ga", "Ga", "Ga", "Ga", "Ga", "Ga", "Ga", "Ga", "Ga", "Ga", "Ga", "O", "O", "O", "O", "O", "O", "O", "O", "O", "O", "O", "O", "O", "O", "O", "O", "O", "O", "O", "O", "O", "O", "O", "O", "O", "O", "O", "O", "O", "O", "In", "In", "Al", "Al", "In", "In", "In", "Al", "Al", "Al", "Al", "Al", "Al", "Al", "Al", "Al", "Al", "Ga", "Ga", "Ga"], "cell": [[12.254, 0.0, 0.0], [0.0, 3.039, 0.0], [5.61946, 0.0, 28.248782]], "positions": [[1.76298, 0.0, 0.496492], [12.701089, 0.0, 6.201237], [11.267093, -0.0, 11.801351], [7.986904, 1.5195, 0.730686], [6.54793, 1.5195, 6.26176], [5.214461, 1.5195, 11.891186], [5.829718, 0.0, 1.453794], [4.396988, 0.0, 7.057485], [3.086658, 0.0, 12.723488], [11.827651, 1.5195, 1.475517], [10.442226, 1.5195, 7.033058], [9.015498, 1.5195, 12.582846], [9.479545, 0.0, 2.419348], [8.063203, 0.0, 8.00314], [6.757013, -0.0, 13.708619], [3.392732, 1.5195, 2.429936], [2.014965, 1.5195, 8.042438], [12.882673, 1.5195, 13.51866], [1.341281, 0.0, 3.138274], [12.20299, 0.0, 8.75906], [7.462822, 1.5195, 3.142199], [6.0557, 1.5195, 8.718779], [5.149539, 0.0, 4.151744], [3.757891, 0.0, 9.771209], [11.238556, 1.5195, 4.169604], [9.840107, 1.5195, 9.741729], [8.970772, 0.0, 4.974599], [7.553885, -0.0, 10.569806], [2.899218, 1.5195, 5.010889], [13.795176, 1.5195, 10.61757], [7.656848, -0.0, 1.828166], [6.236711, 0.0, 7.364784], [4.959656, 0.0, 13.028863], [1.506282, 1.5195, 1.683101], [12.370082, 1.5195, 7.356224], [10.902498, 1.5195, 12.940653], [3.214746, -0.0, 3.84703], [14.102094, 0.0, 9.453069], [9.349488, 1.5195, 3.829016], [7.928526, 1.5195, 9.416807], [10.856446, 0.0, 1.134651], [9.445613, 0.0, 6.745849], [8.028768, -0.0, 12.346359], [4.807421, 1.5195, 1.22701], [3.394057, 1.5195, 6.778323], [14.344748, 1.5195, 12.359965], [12.235458, 0.0, 4.432052], [10.832053, -0.0, 10.030446], [6.149741, 1.5195, 4.47], [4.768694, 1.5195, 10.090268], [9.78188, -0.0, 17.395776], [8.555241, 0.0, 23.099319], [4.075014, 1.5195, 17.43188], [15.015745, 1.5195, 23.134794], [13.697746, 0.0, 18.280518], [12.432102, 0.0, 23.968856], [7.713218, 1.5195, 18.276977], [6.45777, 1.5195, 23.990654], [5.670766, 0.0, 19.443117], [16.656394, 0.0, 25.119366], [11.428252, 1.5195, 19.098336], [10.180045, 1.5195, 24.813574], [10.661148, -0.0, 14.357198], [9.344759, 0.0, 19.955012], [8.103883, 0.0, 25.654988], [4.855221, 1.5195, 14.389558], [15.870094, 1.5195, 20.27875], [14.590235, 1.5195, 25.974528], [14.814314, -0.0, 15.46647], [13.494836, 0.0, 21.063639], [12.280975, 0.0, 26.770531], [8.510327, 1.5195, 15.362325], [7.307922, 1.5195, 21.115474], [6.032626, 1.5195, 26.81841], [6.413811, -0.0, 16.265438], [5.206392, 0.0, 21.989619], [16.135642, 0.0, 27.58575], [12.283004, 1.5195, 16.37033], [11.050892, 1.5195, 22.027864], [9.824381, 1.5195, 27.759472], [15.833005, 0.0, 18.762485], [14.537058, -0.0, 24.4618], [9.542066, 1.5195, 18.523562], [8.298501, 1.5195, 24.228914], [12.739791, 0.0, 15.04862], [11.387352, 0.0, 20.658379], [10.162725, 0.0, 26.389032], [6.6595, 1.5195, 15.120509], [5.486063, 1.5195, 20.857405], [16.469465, 1.5195, 26.47874], [6.816137, -0.0, 18.033566], [5.574858, 0.0, 23.742895], [12.818379, 1.5195, 18.000723], [11.551445, 1.5195, 23.681112], [9.396169, -0.0, 15.659395], [8.175146, 0.0, 21.350672], [6.921573, 0.0, 27.021689], [3.551496, 1.5195, 15.698659], [14.443979, 1.5195, 21.440875], [13.211007, 1.5195, 27.221625]]}}, "run_times": ["r²SCAN relaxation of a strained layer in the DFT code, 2 runs (20 atoms): 27 to 49 s each on 16 vCPUs (AMD EPYC, Intel Xeon).", "r²SCAN bands and permittivity of a strained layer in the DFT code, 2 runs (20 atoms): 83 to 275 s each on 16 vCPUs (AMD EPYC, Intel Xeon).", "r²SCAN, HSE06, dielectric-dependent hybrid and spin–orbit levels of a strained layer in the DFT code, 2 runs (20 atoms): 134 to 227 s each on 16 vCPUs (Intel Xeon).", "r²SCAN relaxation of the superlattice (100 atoms): 288 s on 16 vCPUs (Intel Xeon)."]}